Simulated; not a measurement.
{"formula": "Fe2Pt", "space_group": "Pnma", "property": "electric field gradients and quadrupole couplings", "method": {"name": "r²SCAN", "program": "dft", "known_error": "These runs use the DFT code's usual PAW data, as the ground state did."}, "notes": ["The gradients are for atoms at rest. Vzz is the tensor's principal value of largest size. A site's number counts its element's sites in the structure's order.", "Spin–orbit coupling is left out, which can move the gradients at and beside Pt. In our tests it moved some heavy elements' by next to nothing, and Bi's in Bi₂Se₃ by over half.", "We haven't compared a gradient at Pt with measurement, so the known error doesn't cover it.", "The gradients are those of the magnetic state, whose order, uneven filling of the orbitals or slight distortion can give a site a gradient or an asymmetry that the structure's symmetry forbids. Where it makes a site's atoms differ, the largest is given.", "The remaining notes are on the crystal's structure and ground state.", "r²SCAN puts the magnetic metals Cr, Fe and Co too low in energy beside many of their compounds, so one that has been made can seem unstable, most of all where that element is among its competing phases.", "r²SCAN can give a metal moments that are too large, or that the real one lacks, and can choose the wrong order."], "caution": "Some of these results are doubtful; see the notes after them.", "structure": {"cell": {"a": 5.31, "b": 3.783, "c": 7.99}, "sites": [["Fe", "4c", 0.1137, 0.25, 0.0718], ["Fe", "4c", 0.1448, 0.25, 0.738], ["Pt", "4c", 0.1204, 0.25, 0.4049]], "relaxed_in": "r²SCAN", "starting_structure": "a calculated one from the Alexandria database"}, "values": {"sites": {"Fe1": {"Vzz_1e21_V_per_m2": 3.98, "asymmetry": 0.05}, "Fe2": {"Vzz_1e21_V_per_m2": 1.04, "asymmetry": 0.49}, "Pt": {"Vzz_1e21_V_per_m2": 1.37, "asymmetry": 0.39, "Vzz_axis": "at 52° to its shortest bond (to Fe)"}}}, "ground_state": {"method": "r²SCAN", "program": "dft", "energy_above_hull_meV_per_atom": 37, "magnetic_order": "ferromagnetic"}, "notes_on_the_results": {"notes": ["At Pt, a coarser mesh of k-points changes the gradient by 7%.", "By Löwdin's projections in the DFT code, Pt's d orbitals hold 9.07 electrons, and dxy + dx²−y² − (dxz + dyz)/2 − dz² is −0.01, with z along the axis of Vzz. These counts move charge from anions to cations, so they compare only between sites with like neighbours, and to about 0.03 electron. A positive imbalance makes Vzz more positive, but uneven p orbitals, which aren't counted, often outweigh it.", "The gradient at Pt is what is left of large parts that cancel.", "At Fe1 and Fe2, a coarser mesh of k-points may change the gradient by up to a quarter, or by 0.04 × 10²¹ V/m² where it is small."]}, "run_times": {"this_property": ["r²SCAN single point with electric field gradients (12 atoms, 1,170 k-points, spin-polarised): 96 s on 16 vCPUs (Intel Xeon).", "r²SCAN single point with electric field gradients on a coarser k-mesh as a check (12 atoms, 560 k-points, spin-polarised): 4.4 min on 4 vCPUs (Intel Xeon).", "r²SCAN single point (12 atoms, 560 k-points, spin-polarised): 67 s on 16 vCPUs (AMD EPYC).", "Together these used 61 vCPU-minutes."]}}